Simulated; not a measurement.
{"formula": "Sc2FeCuC", "space_group": "P4/mmm", "property": "Bader charges", "method": {"name": "r²SCAN, with Bader's analysis of the density", "program": "our DFT code", "known_error": "In our tests on over 100 crystals, our DFT code's and VASP's mean charges of an element differed by 0.01 e in the median, and by about 0.3 e at most, in perchlorates, where our DFT code's match a calculation with all the electrons."}, "notes": ["A Bader charge is not an oxidation state: in a salt it's usually smaller, and in an alloy it also counts how the atoms share the space.", "Our own script averages the atoms' charges, and gives any maximum of the density on a bond between two like atoms of a non-metal or metalloid to those atoms.", "Electrons between the atoms, as in an electride, count as an atom's unless the density has a maximum there.", "The remaining notes are on the crystal's structure and ground state.", "r²SCAN puts the magnetic metals Cr, Fe and Co too low in energy beside many of their compounds, so one that has been made can seem unstable, most of all where that element is among its competing phases.", "r²SCAN can give a metal moments that are too large, or that the real one lacks, and can choose the wrong order."], "values": {"mean_charges_e": {"Sc": 1.61, "Fe": -0.01, "Cu": -1.32, "C": -1.89}, "mean_basin_volumes_Å3": {"Sc": 11.0, "Fe": 15.9, "Cu": 23.9, "C": 13.2}}, "structure": {"cell": {"a": 4.535, "c": 3.65}, "sites": [["Sc", "2e", 0, 0.5, 0.5], ["Fe", "1a", 0, 0, 0], ["Cu", "1c", 0.5, 0.5, 0], ["C", "1b", 0, 0, 0.5]], "relaxed_in": "r²SCAN", "starting_structure": "a calculated one from the Alexandria database"}, "ground_state": {"method": "r²SCAN", "program": "our DFT code", "energy_above_hull_meV_per_atom": 78, "magnetic_order": "antiferromagnetic"}, "run_times": {"this_property": ["Our DFT code, r²SCAN single point with Bader charges (10 atoms, 576 k-points, spin-polarised): 53 s on 4 vCPUs (AMD EPYC)."]}}